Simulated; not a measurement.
{"formula": "ScCo2B6", "space_group": "Immm", "property": "plasma frequency and Fermi velocity", "method": {"name": "r²SCAN", "program": "The DFT code and BoltzTraP2 26.3.1", "known_error": "In our tests on 28 metals, its plasma frequencies missed the measured ones by 13% in the median and were mostly too high, most of all in the magnets Fe and FeSn, at 1.7 and 2.6 times the measured."}, "notes": ["BoltzTraP2 interpolated the bands from 457 irreducible k-points. The sums over the Fermi surface are at 300 K, without spin–orbit coupling. The plasma frequency is Drude's, unscreened. All electrons are taken to have one mean free path λ, which isn't calculated. Correlations that make electrons heavier are left out.", "The remaining notes are on the crystal's structure and ground state.", "r²SCAN puts the magnetic metals Cr, Fe and Co too low in energy beside many of their compounds, so one that has been made can seem unstable, most of all where that element is among its competing phases."], "values": {"plasma_frequency_eV": 2.85, "rms_fermi_velocity_1e5_m_per_s": 2.93, "resistivity_times_mean_free_path_1e-16_ohm_m2": 19.5, "lowest_plasma_frequency_eV": 1.91, "highest_plasma_frequency_eV": 3.58, "resistivity_times_mean_free_path_along_best_axis_1e-16_ohm_m2": 12.9, "resistivity_times_mean_free_path_along_worst_axis_1e-16_ohm_m2": 42.2}, "structure": {"cell": {"a": 3.07, "b": 5.84, "c": 8.364}, "sites": [["Sc", "2a", 0, 0, 0], ["Co", "4j", 0.5, 0, 0.3484], ["B", "4h", 0, 0.1568, 0.5], ["B", "8l", 0, 0.2433, 0.3072]], "relaxed_in": "r²SCAN", "starting_structure": "a calculated one from the Alexandria database"}, "ground_state": {"method": "r²SCAN", "program": "dft", "energy_above_hull_meV_per_atom": 80, "magnetic_order": "none"}, "notes_on_the_results": {"notes": ["The plasma frequency is 3.58 eV along b, 2.81 along a and 1.91 along c, with a root mean square of 2.85. On their own k-mesh, these sums have 0.30 states per eV and atom at the Fermi level.", "The resistivity times λ is 12.9 × 10⁻¹⁶ Ω m² along b, 18.9 along a and 42.2 along c, with a harmonic mean of 19.5."]}, "run_times": {"this_property": ["r²SCAN single point with band energies (9 atoms, 640 k-points, bands at 192 k-points): 16 s on 4 vCPUs (Intel Xeon).", "r²SCAN single point with band energies, 2 runs (9 atoms, 640 k-points): 8 s (bands at 457 k-points) and 9 s (bands at 320 k-points) on 16 vCPUs (Intel Xeon).", "BoltzTraP2, band interpolation and Boltzmann transport, 2 runs (9 atoms, 4 bands): 4 s (192 irreducible k-points) and 5 s (457 irreducible k-points) on 4 vCPUs (AMD EPYC).", "Together these used 6.2 vCPU-minutes."]}}